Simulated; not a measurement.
{"material": "La₀.₅Bi₀.₅ScO₃/KTa₀.₇₅Nb₀.₂₅O₃ on La₀.₅Bi₀.₅ScO₃(001)", "family": "junctions of perovskite oxides", "design": {"substrate": "La0.5Bi0.5ScO3", "face": "001", "first": "La0.5Bi0.5ScO3", "second": "KTa0.75Nb0.25O3"}, "junction": "La₀.₅Bi₀.₅ScO₃/KTa₀.₇₅Nb₀.₂₅O₃ on La₀.₅Bi₀.₅ScO₃(001)", "structure": "perovskite", "substrate": "La₀.₅Bi₀.₅ScO₃", "face": "(001)", "method": {"program": "dft", "version": "0.2.0 for most permittivities and relaxations of superlattices", "settings": "PAW at 520 eV. Each layer is relaxed in r²SCAN as a strained bulk crystal. Its band edges are those of a dielectric-dependent hybrid, which is PBE0 with its share of exact exchange set once to the inverse of the layer's electronic permittivity in r²SCAN. r²SCAN adds the shifts from a finer k-mesh and from spin–orbit coupling. The potentials at the atoms of an r²SCAN superlattice line up the two layers, whose middles are held while the interfaces relax, and the barriers are the mean of its two interfaces'."}, "check_against_measurements": {"summary": "The barrier for holes was compared with five measured junctions (Schafranek et al., 2011; Treske et al., 2015; Baniecki et al., 2017; Kim et al., 2019; Hoffmann et al., 2026), which are too few for a verdict. Two of the five are photoemission values that their authors think 0.3 and 0.4 eV too small, and two more junctions were left out since laboratories disagree. Its mean error was 0.58 eV in a value, more than the measured values' mean size of 0.34 eV, and 0.43 eV in a change between two junctions, which beats predicting no change (0.73 eV) only through one of the five. Two barriers calculated as 1.1 eV were measured as 0.16 and 0.30 eV, and one calculated as −0.54 eV as 0.15 eV. HSE06, which hadn't been chosen beforehand, did better on the same five, with 0.37 eV in a value and 0.16 eV in a change. The barrier for electrons did worse than predicting no change, with a mean error of 1.2 eV on six junctions, whose values were derived from valence offsets and gaps, or from tunnelling fits that their authors call underestimates (Kim et al., 2017 and 2019; Cho et al., 2021). Alloys and the gaps are unchecked.", "properties": {"barrier for holes": {"bar": "missed, with too few cases, an error in a change of 0.43 eV, against a bar of 0.35 and 0.73 for predicting no change, and an error in a value of 0.58 eV, against a bar of 0.17", "least_change_taken_as_resolved": "0.75 eV"}}, "failed": {"barrier for electrons": "an error in a change of 0.83 eV, against a bar of 0.13 and 0.27 for predicting no change"}}, "warnings": "An alloy is one small ordered cell, the interfaces are undoped, and the atoms don't vibrate. Whether a layer could be grown, or would relax its strain, separate or take another structure, is untested. Each bulk layer keeps a centre of inversion, so a ferroelectric is calculated unpolarised. The superlattice's free planes can polarise. In five junctions with a titanate, barring their moves in the plane changed the r²SCAN line-up by up to 0.05 eV. Relaxed in the DFT code's r²SCAN, eleven alloys' lattice constants lay from 0.1% below to 0.8% above the interpolated ones, so an alloy's strains can be out by that much. Two B cations in equal amounts are in rock-salt order, whose gap may be far from a random alloy's. The layers share an AO plane at one interface and a BO₂ plane at the other, and the barriers are the mean of the two. Those planes leave no charge even where the cations' valences differ, so any electron gas is left out.", "definitions": "The barrier for electrons is the second layer's conduction edge less the first's, and that for holes is the first's valence edge less the second's. Of the four methods, the last is the result, and the only one that the check against measurements speaks of. The substrate only sets the lattice in the plane. Strain is positive under tension, against a lattice that in an alloy is interpolated linearly between calculated ones.", "barriers_from_the_first_layer_into_the_second_eV": {"r²SCAN": {"electrons": -1.8, "holes": 0.494}, "HSE06": {"electrons": -1.845, "holes": 0.724}, "dielectric-dependent hybrid": {"electrons": -1.805, "holes": 0.694}, "that hybrid with spin–orbit coupling": {"electrons": -1.19, "holes": 0.696}}, "calculated_alignment": "staggered (type II)", "layers": [{"material": "La₀.₅Bi₀.₅ScO₃", "is_an_ordered_model_of_an_alloy": true, "strains_along_the_cell_vectors_in_the_plane_percent": [0.0, 0.0], "principal_strains_in_the_plane_percent": [0.0, 0.0], "strain_along_the_growth_percent": 0.16, "mean_bonds_A": {"Sc–O": 2.114}, "mean_B_O_B_angles_degrees": {"in the plane": 146.1, "across the plane": 146.1}, "electronic_permittivity_r2scan": 5.33, "share_of_exact_exchange": 0.188, "orbitals_of_the_edges_r2scan": {"valence": {"O 2p": 0.802, "La 5d": 0.007, "La 4f": 0.01, "Bi 6s": 0.16, "Bi 6p": 0.013}, "conduction": {"O 2s": 0.057, "O 2p": 0.153, "Sc 3d": 0.211, "La 5d": 0.021, "La 4f": 0.03, "Bi 6p": 0.515}}, "gap_eV": {"r²SCAN": 3.518, "HSE06": 4.249, "dielectric-dependent hybrid": 4.503, "that hybrid with spin–orbit coupling": 3.841}, "structure_before_relaxing_A": {"symbols": ["O", "O", "O", "O", "O", "O", "O", "O", "O", "O", "O", "O", "Sc", "Sc", "Sc", "Sc", "La", "Bi", "La", "Bi"], "cell": [[5.715, 0.0, 0.0], [0.0, 5.715, 0.0], [0.0, 0.0, 8.082]], "positions": [[1.285875, 1.571625, -0.202056], [4.143375, 1.285875, 0.202056], [1.571625, 4.429125, -0.202056], [4.429125, 4.143375, 0.202056], [0.285742, 0.0, 2.0205], [2.571758, 2.8575, 2.0205], [1.285875, 1.571625, 4.243056], [4.143375, 1.285875, 3.838944], [1.571625, 4.429125, 4.243056], [4.429125, 4.143375, 3.838944], [-0.285742, 0.0, 6.0615], [3.143242, 2.8575, 6.0615], [0.0, 0.0, 0.0], [2.8575, 2.8575, 0.0], [0.0, 0.0, 4.041], [2.8575, 2.8575, 4.041], [2.8575, 0.0, 2.0205], [0.0, 2.8575, 2.0205], [2.8575, 0.0, 6.0615], [0.0, 2.8575, 6.0615]]}, "structure_after_relaxing_A": {"symbols": ["O", "O", "O", "O", "O", "O", "O", "O", "O", "O", "O", "O", "Sc", "Sc", "Sc", "Sc", "La", "Bi", "La", "Bi"], "cell": [[5.715, 0.0, 0.0], [0.0, 5.715, 0.0], [0.0, 0.0, 8.095219]], "positions": [[1.134946, 1.727831, 7.595551], [3.952034, 1.107837, 0.348585], [1.762966, 4.607163, 7.746634], [4.580054, 3.987169, 0.499668], [0.543138, 0.193745, 2.023805], [2.218778, 3.004844, 2.023805], [1.134946, 1.727831, 4.547277], [3.952034, 1.107837, 3.699024], [1.762966, 4.607163, 4.396194], [4.580054, 3.987169, 3.547942], [5.171862, -0.193745, 6.071414], [3.496222, 2.710156, 6.071414], [0.0, 0.0, -0.0], [2.8575, 2.8575, -0.0], [0.0, 0.0, 4.047609], [2.8575, 2.8575, 4.047609], [2.888488, -0.229472, 2.023805], [-0.061636, 2.673744, 2.023805], [2.826512, 0.229472, 6.071414], [0.061636, 3.041256, 6.071414]]}}, {"material": "KTa₀.₇₅Nb₀.₂₅O₃", "is_an_ordered_model_of_an_alloy": true, "strains_along_the_cell_vectors_in_the_plane_percent": [1.24, 1.24], "principal_strains_in_the_plane_percent": [1.24, 1.24], "strain_along_the_growth_percent": -0.43, "mean_bonds_A": {"Ta–O": 2.009, "Nb–O": 2.012}, "mean_B_O_B_angles_degrees": {"in the plane": 180.0, "across the plane": 180.0}, "electronic_permittivity_r2scan": 5.15, "share_of_exact_exchange": 0.194, "orbitals_of_the_edges_r2scan": {"valence": {"O 2p": 1.0}, "conduction": {"Ta 5d": 0.434, "Nb 4d": 0.56}}, "gap_eV": {"r²SCAN": 2.212, "HSE06": 3.128, "dielectric-dependent hybrid": 3.393, "that hybrid with spin–orbit coupling": 3.347}, "structure_before_relaxing_A": {"symbols": ["O", "O", "O", "O", "O", "O", "O", "O", "O", "O", "O", "O", "Ta", "Ta", "Ta", "Nb", "K", "K", "K", "K"], "cell": [[5.715, 0.0, 0.0], [0.0, 5.715, 0.0], [0.0, 0.0, 7.924188]], "positions": [[1.285875, 1.571625, -0.198111], [4.143375, 1.285875, 0.198111], [1.571625, 4.429125, -0.198111], [4.429125, 4.143375, 0.198111], [0.285742, 0.0, 1.981047], [2.571758, 2.8575, 1.981047], [1.285875, 1.571625, 4.160204], [4.143375, 1.285875, 3.763983], [1.571625, 4.429125, 4.160204], [4.429125, 4.143375, 3.763983], [-0.285742, 0.0, 5.943141], [3.143242, 2.8575, 5.943141], [0.0, 0.0, 0.0], [2.8575, 2.8575, 0.0], [0.0, 0.0, 3.962094], [2.8575, 2.8575, 3.962094], [2.8575, 0.0, 1.981047], [0.0, 2.8575, 1.981047], [2.8575, 0.0, 5.943141], [0.0, 2.8575, 5.943141]]}, "structure_after_relaxing_A": {"symbols": ["O", "O", "O", "O", "O", "O", "O", "O", "O", "O", "O", "O", "Ta", "Ta", "Ta", "Nb", "K", "K", "K", "K"], "cell": [[5.715, 0.0, 0.0], [0.0, 5.715, 0.0], [-7e-06, 5.1e-05, 7.948469]], "positions": [[1.42904, 1.429073, 7.948363], [4.285966, 1.429032, 0.000104], [1.429028, 4.286018, 7.948366], [4.285953, 4.285977, 0.000106], [0.000145, 1.5e-05, 1.986112], [2.857361, 2.857508, 1.986835], [1.426547, 1.42658, 3.974338], [4.288447, 1.426595, 3.974142], [1.426546, 4.288456, 3.974327], [4.288447, 4.28847, 3.974131], [5.714849, 3.5e-05, 5.962357], [2.857632, 2.857542, 5.961634], [0.0, 0.0, 0.0], [2.8575, 2.8575, 0.0], [-3e-06, 2.5e-05, 3.974235], [2.857497, 2.857525, 3.974235], [2.857492, -6.7e-05, 1.990646], [2e-06, 2.857431, 1.990685], [2.857502, 0.000117, 5.957823], [-9e-06, 2.85762, 5.957784]]}}], "superlattice": {"thicknesses_A": {"KTa₀.₇₅Nb₀.₂₅O₃": 21.9, "La₀.₅Bi₀.₅ScO₃": 26.3}, "atoms_held": [1, 3, 6, 8, 11, 14, 17, 20, 23, 26, 29, 31, 34, 36, 39, 42, 45, 48, 51, 53, 56, 59, 63, 66, 70, 73, 76, 79, 82, 85, 89, 92, 95, 98, 102, 105, 108, 111, 115, 118], "structure_before_relaxing_A": {"symbols": ["O", "O", "O", "O", "O", "O", "O", "O", "O", "O", "O", "O", "O", "O", "O", "O", "O", "O", "O", "O", "O", "O", "O", "O", "O", "O", "O", "O", "O", "O", "O", "O", "O", "Ta", "Ta", "Ta", "Ta", "Ta", "Ta", "Ta", "Ta", "Nb", "Nb", "Nb", "K", "K", "K", "K", "K", "K", "K", "K", "K", "K", "K", "O", "O", "O", "O", "O", "O", "O", "O", "O", "O", "O", "O", "O", "O", "O", "O", "O", "O", "O", "O", "O", "O", "O", "O", "O", "O", "O", "O", "O", "O", "O", "O", "O", "O", "O", "O", "O", "O", "O", "Sc", "Sc", "Sc", "Sc", "Sc", "Sc", "Sc", "Sc", "Sc", "Sc", "Sc", "Sc", "Sc", "La", "La", "La", "Bi", "Bi", "Bi", "La", "La", "La", "La", "Bi", "Bi", "Bi"], "cell": [[5.715, 0.0, 0.0], [0.0, 5.715, 0.0], [-1.9e-05, 0.00014, 48.167752]], "positions": [[1.429028, 1.429163, 48.167645], [1.42904, 1.429073, 7.948363], [1.429033, 1.429124, 15.896832], [4.285959, 1.429083, 7.948573], [4.285952, 1.429134, 15.897042], [1.429016, 4.286108, 48.167648], [1.429028, 4.286018, 7.948366], [1.429021, 4.286069, 15.896835], [4.285946, 4.286028, 7.948575], [4.285939, 4.286079, 15.897044], [0.000145, 1.5e-05, 1.986112], [0.000138, 6.6e-05, 9.934581], [0.000131, 0.000117, 17.88305], [2.857361, 2.857508, 1.986835], [2.857354, 2.857559, 9.935304], [2.857347, 2.85761, 17.883773], [1.426547, 1.42658, 3.974338], [1.42654, 1.426631, 11.922807], [1.426533, 1.426682, 19.871276], [4.288447, 1.426595, 3.974142], [4.28844, 1.426646, 11.922611], [4.288433, 1.426697, 19.87108], [1.426546, 4.288456, 3.974327], [1.426539, 4.288507, 11.922796], [1.426532, 4.288558, 19.871265], [4.288447, 4.28847, 3.974131], [4.28844, 4.288521, 11.9226], [4.288433, 4.288572, 19.871069], [5.714849, 3.5e-05, 5.962357], [5.714842, 8.6e-05, 13.910826], [2.857632, 2.857542, 5.961634], [2.857625, 2.857593, 13.910103], [2.857618, 2.857644, 21.858572], [-0.0, 0.0, -0.0], [5.714993, 5.1e-05, 7.948469], [5.714986, 0.000102, 15.896938], [2.857493, 2.857551, 7.948469], [2.857486, 2.857602, 15.896938], [5.714997, 2.5e-05, 3.974235], [5.71499, 7.6e-05, 11.922704], [5.714983, 0.000127, 19.871173], [2.857497, 2.857525, 3.974235], [2.85749, 2.857576, 11.922704], [2.857483, 2.857627, 19.871173], [2.857492, 5.714933, 1.990646], [2.857485, 5.714984, 9.939115], [2.857478, 5.715035, 17.887584], [2e-06, 2.857431, 1.990685], [5.714995, 2.857482, 9.939154], [5.714988, 2.857533, 17.887623], [2.857502, 0.000117, 5.957823], [2.857495, 0.000168, 13.906292], [5.714991, 2.85762, 5.957784], [5.714984, 2.857671, 13.906253], [5.714977, 2.857722, 21.854722], [1.134927, 1.727971, 23.382427], [1.134927, 1.727971, 31.477646], [1.134927, 1.727971, 39.572865], [3.952015, 1.107977, 24.23068], [3.952015, 1.107977, 32.325899], [3.952015, 1.107977, 40.421118], [3.952034, 1.107837, 0.348585], [1.762947, 4.607303, 23.53351], [1.762947, 4.607303, 31.628729], [1.762947, 4.607303, 39.723948], [4.580035, 3.987309, 24.381763], [4.580035, 3.987309, 32.476982], [4.580035, 3.987309, 40.572201], [4.580054, 3.987169, 0.499668], [0.543119, 0.193885, 25.9059], [0.543119, 0.193885, 34.001119], [0.543119, 0.193885, 42.096338], [2.218759, 3.004984, 25.9059], [2.218759, 3.004984, 34.001119], [2.218759, 3.004984, 42.096338], [1.134927, 1.727971, 28.429372], [1.134927, 1.727971, 36.524591], [1.134927, 1.727971, 44.61981], [3.952015, 1.107977, 27.581119], [3.952015, 1.107977, 35.676338], [3.952015, 1.107977, 43.771557], [1.762947, 4.607303, 28.278289], [1.762947, 4.607303, 36.373508], [1.762947, 4.607303, 44.468727], [4.580035, 3.987309, 27.430037], [4.580035, 3.987309, 35.525256], [4.580035, 3.987309, 43.620475], [5.171843, 5.521395, 21.85829], [5.171843, 5.521395, 29.953509], [5.171843, 5.521395, 38.048728], [5.171843, 5.521395, 46.143947], [3.496203, 2.710296, 29.953509], [3.496203, 2.710296, 38.048728], [3.496203, 2.710296, 46.143947], [5.714981, 0.00014, 23.882095], [5.714981, 0.00014, 31.977314], [5.714981, 0.00014, 40.072533], [2.857481, 2.85764, 23.882095], [2.857481, 2.85764, 31.977314], [2.857481, 2.85764, 40.072533], [2.8575, 2.8575, 0.0], [5.714981, 0.00014, 27.929704], [5.714981, 0.00014, 36.024923], [5.714981, 0.00014, 44.120142], [2.857481, 2.85764, 27.929704], [2.857481, 2.85764, 36.024923], [2.857481, 2.85764, 44.120142], [2.888469, 5.485668, 25.9059], [2.888469, 5.485668, 34.001119], [2.888469, 5.485668, 42.096338], [5.653345, 2.673884, 25.9059], [5.653345, 2.673884, 34.001119], [5.653345, 2.673884, 42.096338], [2.826493, 0.229612, 21.85829], [2.826493, 0.229612, 29.953509], [2.826493, 0.229612, 38.048728], [2.826493, 0.229612, 46.143947], [0.061617, 3.041396, 29.953509], [0.061617, 3.041396, 38.048728], [0.061617, 3.041396, 46.143947]]}, "structure_after_relaxing_A": {"symbols": ["O", "O", "O", "O", "O", "O", "O", "O", "O", "O", "O", "O", "O", "O", "O", "O", "O", "O", "O", "O", "O", "O", "O", "O", "O", "O", "O", "O", "O", "O", "O", "O", "O", "Ta", "Ta", "Ta", "Ta", "Ta", "Ta", "Ta", "Ta", "Nb", "Nb", "Nb", "K", "K", "K", "K", "K", "K", "K", "K", "K", "K", "K", "O", "O", "O", "O", "O", "O", "O", "O", "O", "O", "O", "O", "O", "O", "O", "O", "O", "O", "O", "O", "O", "O", "O", "O", "O", "O", "O", "O", "O", "O", "O", "O", "O", "O", "O", "O", "O", "O", "O", "Sc", "Sc", "Sc", "Sc", "Sc", "Sc", "Sc", "Sc", "Sc", "Sc", "Sc", "Sc", "Sc", "La", "La", "La", "Bi", "Bi", "Bi", "La", "La", "La", "La", "Bi", "Bi", "Bi"], "cell": [[5.715, 0.0, 0.0], [0.0, 5.715, 0.0], [-1.9e-05, 0.00014, 48.167752]], "positions": [[1.263932, 1.46575, 47.783293], [1.42904, 1.429073, 7.948363], [1.414747, 1.409456, 15.874308], [4.285959, 1.429083, 7.948573], [4.294007, 1.40991, 15.911274], [1.547118, 4.479837, 47.785106], [1.429028, 4.286018, 7.948366], [1.432074, 4.266175, 15.877953], [4.285946, 4.286028, 7.948575], [4.269544, 4.265175, 15.916668], [0.10531, -0.008576, 1.949388], [0.000138, 6.6e-05, 9.934581], [0.055216, -0.024267, 17.877833], [2.77884, 2.828298, 2.052528], [2.857354, 2.857559, 9.935304], [2.778599, 2.818893, 17.874611], [1.417444, 1.385335, 4.011116], [1.42654, 1.426631, 11.922807], [1.436864, 1.365811, 20.030219], [4.317998, 1.386725, 3.952686], [4.28844, 1.426646, 11.922611], [4.269698, 1.394517, 19.777256], [1.429237, 4.267793, 4.008284], [1.426539, 4.288507, 11.922796], [1.466034, 4.316448, 19.995332], [4.289257, 4.269035, 3.949714], [4.28844, 4.288521, 11.9226], [4.26143, 4.29205, 19.758598], [5.703307, -0.017421, 5.964525], [5.714842, 8.6e-05, 13.910826], [2.87059, 2.83934, 5.980366], [2.857625, 2.857593, 13.910103], [3.076833, 2.773396, 21.756486], [-0.035457, 0.029716, 0.032007], [5.714993, 5.1e-05, 7.948469], [5.71645, 0.103395, 15.893694], [2.857493, 2.857551, 7.948469], [2.848543, 2.960375, 15.892542], [5.728785, 0.111024, 4.012597], [5.71499, 7.6e-05, 11.922704], [5.682733, 0.120924, 19.877644], [2.855914, 2.988343, 3.947996], [2.85749, 2.857576, 11.922704], [2.876313, 3.011676, 19.868587], [2.861709, 5.748094, 2.016601], [2.857485, 5.714984, 9.939115], [2.842179, 5.78331, 17.847973], [0.002969, 2.866695, 2.023916], [5.714995, 2.857482, 9.939154], [5.715381, 2.913325, 17.863404], [2.864528, 0.032211, 5.974914], [2.857495, 0.000168, 13.906292], [5.713769, 2.882471, 5.974901], [5.714984, 2.857671, 13.906253], [5.734372, 2.949443, 21.925621], [1.362915, 1.525382, 23.568726], [1.134927, 1.727971, 31.477646], [1.137506, 1.725694, 39.56362], [4.046193, 1.101808, 24.085777], [3.952015, 1.107977, 32.325899], [3.948133, 1.115212, 40.41953], [4.163809, 1.180826, -0.029557], [1.848346, 4.600445, 23.578792], [1.762947, 4.607303, 31.628729], [1.754192, 4.605339, 39.713119], [4.589113, 3.994032, 24.399248], [4.580035, 3.987309, 32.476982], [4.562668, 4.00377, 40.601322], [4.557787, 4.090414, 0.004082], [0.548371, 0.091938, 25.936294], [0.543119, 0.193885, 34.001119], [0.536473, 0.182135, 42.066866], [2.244272, 3.030572, 25.925562], [2.218759, 3.004984, 34.001119], [2.213323, 3.013465, 42.075881], [1.154391, 1.72193, 28.438358], [1.134927, 1.727971, 36.524591], [1.167809, 1.689915, 44.569258], [3.961921, 1.112273, 27.566418], [3.952015, 1.107977, 35.676338], [3.951979, 1.088376, 43.805154], [1.769324, 4.599996, 28.305487], [1.762947, 4.607303, 36.373508], [1.801464, 4.645482, 44.390865], [4.598501, 3.981046, 27.438221], [4.580035, 3.987309, 35.525256], [4.640298, 3.941039, 43.715327], [5.393542, 5.639506, 21.781137], [5.171557, 5.517795, 29.958354], [5.171843, 5.521395, 38.048728], [5.291617, 5.465521, 46.109223], [3.507363, 2.710477, 29.959267], [3.496203, 2.710296, 38.048728], [3.35652, 2.794599, 46.095972], [5.810291, -0.017898, 23.928086], [5.714981, 0.00014, 31.977314], [5.710428, 0.0081, 40.057925], [2.83177, 2.839031, 23.919748], [2.857481, 2.85764, 31.977314], [2.853563, 2.861364, 40.062209], [2.853965, 2.897938, -0.000176], [5.728809, 0.009679, 27.936556], [5.714981, 0.00014, 36.024923], [5.757174, 0.041218, 44.061873], [2.867755, 2.865948, 27.940291], [2.857481, 2.85764, 36.024923], [2.785107, 2.840951, 44.096104], [2.911456, 5.517837, 25.87141], [2.888469, 5.485668, 34.001119], [2.887272, 5.492723, 42.094716], [5.660675, 2.738272, 25.902571], [5.653345, 2.673884, 34.001119], [5.646647, 2.695077, 42.109702], [2.854539, 0.232621, 22.007539], [2.830061, 0.233312, 29.956201], [2.826493, 0.229612, 38.048728], [2.79063, 0.216014, 46.09926], [0.073112, 3.049818, 29.949896], [0.061617, 3.041396, 38.048728], [-0.175117, 3.190187, 46.159908]]}}, "run_times": ["r²SCAN relaxation of a strained layer in the DFT code, 4 runs (20 atoms): 29 to 66 s each on 16 vCPUs (AMD EPYC, Intel Xeon).", "r²SCAN bands and permittivity of a strained layer in the DFT code, 2 runs (20 atoms): 70 to 78 s each on 16 vCPUs (AMD EPYC).", "r²SCAN, HSE06, dielectric-dependent hybrid and spin–orbit levels of a strained layer in the DFT code, 2 runs (20 atoms): 148 to 198 s each on 16 vCPUs (AMD EPYC).", "r²SCAN relaxation of the superlattice (120 atoms): 296 s on 16 vCPUs (AMD EPYC)."]}